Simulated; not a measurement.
{"formula": "MnV2O6", "space_group": "C2/m", "property": "infrared spectrum", "method": {"name": "r²SCAN+U (U = 1.7 eV on Mn and 1 eV on V), from the harmonic vibrations at Γ and the Born charges, with those charges from Berry phases, and with the electronic permittivity in HSE06", "program": "dft", "known_error": "In our tests of r²SCAN on 200 measured infrared and Raman lines of 41 crystals, half of the frequencies were within 1.6% and nine in ten within 7%, soft ones worst, but no intensity was compared with a measurement; none of those tests was on a magnet."}, "notes": ["In our tests HSE06's electronic permittivity was 5% below the measured one in MnO, and 7 to 25% below PBEsol+U's in four oxides.", "By symmetry, the optical modes are 8Ag + 4Bg, seen in Raman spectra alone; and 4Au + 8Bu, seen in infrared spectra alone.", "The lines are at their harmonic, transverse frequencies. Stability away from Γ wasn't calculated. Intensities are areas, averaged over directions and for a mole of the formula as it's written. A relative one has the largest as 100, and is null where symmetry forbids the line. Brackets give the direction of the field that is absorbed. Only the main shares of the kinetic energy are given. A line with no motion named may still stretch bonds.", "The remaining notes are on the crystal's structure and ground state.", "In our tests on oxides of divalent Mn or Ni, the gap in r²SCAN with a U was mostly too narrow, by up to 1.8 eV.", "r²SCAN+U can choose the wrong magnetic order, or give one to a crystal that really has none."], "caution": "The crystal's structure or ground state is in some doubt; see the notes after the results.", "structure": {"cell": {"a": 9.326, "b": 3.505, "c": 6.743, "beta": 112.81}, "sites": [["Mn", "2a", 0, 0, 0], ["V", "4i", 0.1894, 0, 0.6487], ["O", "4i", 0.0332, 0, 0.7129], ["O", "4i", 0.3061, 0, 0.4348], ["O", "4i", 0.344, 0, 0.8838]], "relaxed_in": "r²SCAN+U (U = 1.7 eV on Mn and 1 eV on V)", "starting_structure": "a measured one from the Crystallography Open Database"}, "values": {"infrared_active_lines": 12, "strongest_line_cm-1": 509, "its_intensity_km_per_mol": 4394, "total_intensity_km_per_mol": 11848, "highest_polar_longitudinal_frequency_cm-1": 962, "lines": [{"frequency_cm-1": 131, "symmetry": "Au (∥ b)", "relative_intensity": 0, "raman_active": false, "kinetic_energy": "Mn 74%, V 17%"}, {"frequency_cm-1": 159, "symmetry": "Ag", "relative_intensity": null, "raman_active": true, "kinetic_energy": "V 56%, O 44%"}, {"frequency_cm-1": 161, "symmetry": "Bu (⊥ b)", "relative_intensity": 12, "raman_active": false, "kinetic_energy": "Mn 69%, O 28%"}, {"frequency_cm-1": 178, "symmetry": "Bg", "relative_intensity": null, "raman_active": true, "kinetic_energy": "V 80%, O 20%"}, {"frequency_cm-1": 187, "symmetry": "Bu (⊥ b)", "relative_intensity": 4, "raman_active": false, "kinetic_energy": "O 49%, Mn 39%"}, {"frequency_cm-1": 217, "symmetry": "Ag", "relative_intensity": null, "raman_active": true, "kinetic_energy": "O 76%, V 24%"}, {"frequency_cm-1": 265, "symmetry": "Bg", "relative_intensity": null, "raman_active": true, "kinetic_energy": "O 99%"}, {"frequency_cm-1": 278, "symmetry": "Bu (⊥ b)", "relative_intensity": 3, "raman_active": false, "kinetic_energy": "O 69%, Mn 24%"}, {"frequency_cm-1": 284, "symmetry": "Au (∥ b)", "relative_intensity": 22, "raman_active": false, "kinetic_energy": "O 75%, V 25%"}, {"frequency_cm-1": 286, "symmetry": "Ag", "relative_intensity": null, "raman_active": true, "kinetic_energy": "O 80%, V 20%"}, {"frequency_cm-1": 312, "symmetry": "Bg", "relative_intensity": null, "raman_active": true, "kinetic_energy": "O 83%, V 17%"}, {"frequency_cm-1": 333, "symmetry": "Au (∥ b)", "relative_intensity": 14, "raman_active": false, "kinetic_energy": "O 89%"}, {"frequency_cm-1": 337, "symmetry": "Bu (⊥ b)", "relative_intensity": 3, "raman_active": false, "kinetic_energy": "O 63%, Mn 20%, V 18%"}, {"frequency_cm-1": 345, "symmetry": "Ag", "relative_intensity": null, "raman_active": true, "kinetic_energy": "O 70%, V 30%"}, {"frequency_cm-1": 393, "symmetry": "Bu (⊥ b)", "relative_intensity": 5, "raman_active": false, "kinetic_energy": "O 88%"}, {"frequency_cm-1": 446, "symmetry": "Ag", "relative_intensity": null, "raman_active": true, "kinetic_energy": "O 88%"}, {"frequency_cm-1": 509, "symmetry": "Au (∥ b)", "relative_intensity": 100, "raman_active": false, "kinetic_energy": "O 89%", "motion": "stretches V–O"}, {"frequency_cm-1": 512, "symmetry": "Ag", "relative_intensity": null, "raman_active": true, "kinetic_energy": "O 91%"}, {"frequency_cm-1": 515, "symmetry": "Bu (⊥ b)", "relative_intensity": 13, "raman_active": false, "kinetic_energy": "O 69%, V 29%"}, {"frequency_cm-1": 713, "symmetry": "Bg", "relative_intensity": null, "raman_active": true, "kinetic_energy": "O 97%", "motion": "stretches V–O"}, {"frequency_cm-1": 775, "symmetry": "Bu (⊥ b)", "relative_intensity": 63, "raman_active": false, "kinetic_energy": "O 74%, V 26%", "motion": "stretches V–O"}, {"frequency_cm-1": 811, "symmetry": "Ag", "relative_intensity": null, "raman_active": true, "kinetic_energy": "O 69%, V 31%", "motion": "stretches V–O"}, {"frequency_cm-1": 852, "symmetry": "Bu (⊥ b)", "relative_intensity": 28, "raman_active": false, "kinetic_energy": "O 84%, V 16%", "motion": "stretches V–O"}, {"frequency_cm-1": 874, "symmetry": "Ag", "relative_intensity": null, "raman_active": true, "kinetic_energy": "O 83%, V 17%", "motion": "stretches V–O"}]}, "ground_state": {"method": "r²SCAN+U", "program": "dft", "energy_above_hull_meV_per_atom": 0, "magnetic_order": "ferromagnetic", "kind_of_order_is_decided_in_this_method": false}, "notes_on_the_results": {"notes": ["The Born charges, as means over directions and each element's atoms, are 2.69 for Mn, 5.27 for V and −2.21 for O.", "The remaining notes are on the crystal's structure and ground state.", "The magnetic order is undecided, since the lowest states are too close to rank with confidence.", "The gap depends on the order: in r²SCAN+U and on the same k-points, another state, with opposed spins and no net moment, has a gap that is 0.28 eV wider."]}, "run_times": {"this_property": ["r²SCAN+U finite-difference Γ-point phonons with their ground state (9 atoms, 240 k-points, spin-polarised): 3.9 min on 16 vCPUs (AMD EPYC).", "r²SCAN+U single point with Berry-phase polarisation, 19 runs (9 atoms, 726 k-points, spin-polarised): 37 s to 1.7 min each on 16 vCPUs (AMD EPYC), summing to 20 min.", "HSE06 single point (9 atoms, 72 k-points, spin-polarised): 14 s on 16 vCPUs (AMD EPYC).", "HSE06 DFPT permittivity and Born charges with their ground state (9 atoms, 72 k-points, spin-polarised): 18 min on 16 vCPUs (AMD EPYC).", "Together these used 11 vCPU-hours."]}}